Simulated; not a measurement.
{"formula": "C17H12O3S", "space_group": "P2_1", "property": "effective masses", "method": {"name": "r²SCAN+rVV10 without spin–orbit coupling or phonons, as the bare bands' conductivity masses, averaged over each edge's carriers at 300 K", "program": "The DFT code and BoltzTraP2 26.3.1"}, "notes": ["A carrier's mass is the harmonic mean over directions.", "The distance to the next band is the least at one k-point, among the states within 0.1 eV of the edge.", "A density-of-states mass gives the effective density of states at 300 K, and can lie under the conductivity mass where a band isn't parabolic.", "Values are capped at 50 mₑ. A heavier mass is only rough, and the interpolation's noise can make it far too light.", "Coordinates of k are in the reciprocal axes of the conventional cell."], "caution": "The crystal's structure or ground state is in some doubt; see the notes after the results.", "structure": {"cell": {"a": 10.794, "b": 5.38, "c": 11.258, "beta": 100.22}, "sites": [["C", "2a", 0.0212, 0.0132, 0.2599], ["C", "2a", 0.0783, 0.3605, 0.7006], ["C", "2a", 0.1164, 0.4337, 0.5854], ["C", "2a", 0.1357, 0.1653, 0.7657], ["C", "2a", 0.2115, 0.2821, 0.5392], ["C", "2a", 0.2244, 0, 0.7166], ["C", "2a", 0.238, 0.0363, 0.9992], ["C", "2a", 0.2507, 0.3523, 0.4329], ["C", "2a", 0.2568, 0.8257, 0.0725], ["C", "2a", 0.262, 0.0699, 0.6014], ["C", "2a", 0.3328, 0.2148, 0.0066], ["C", "2a", 0.3384, 0.2094, 0.3873], ["C", "2a", 0.3503, 0.9276, 0.5552], ["C", "2a", 0.369, 0.7953, 0.1527], ["C", "2a", 0.3882, -0.0035, 0.4483], ["C", "2a", 0.4464, 0.1822, 0.0847], ["C", "2a", 0.4645, 0.9724, 0.1588], ["H", "2a", 0.0068, 1.0268, 0.1617], ["H", "2a", 0.0241, 0.197, 0.3006], ["H", "2a", 0.1137, 0.9279, 0.2902], ["H", "2a", 0.1839, 0.6852, 0.0659], ["H", "2a", 0.2101, 0.5179, 0.3867], ["H", "2a", 0.3176, 0.3803, 0.9511], ["H", "2a", 0.3671, 0.2608, 0.3032], ["H", "2a", 0.3692, 0.5731, 0.7639], ["H", "2a", 0.3852, 0.6327, 0.2101], ["H", "2a", 0.3892, 0.7625, 0.6028], ["H", "2a", 0.457, 0.8855, 0.4127], ["H", "2a", 0.4796, 0.8203, 0.9106], ["O", "2a", 0.074, 0.6227, 0.5326], ["O", "2a", 0.2625, 0.8072, 0.7698], ["O", "2a", 0.4281, 0.4342, 0.7613], ["S", "2a", 0.0912, 0.0833, 0.9034]], "relaxed_in": "r²SCAN+rVV10", "starting_structure": "a measured one from the Crystallography Open Database"}, "values": {"electron_mass_mₑ": 4.0, "electron_masses_by_direction_mₑ": {"along b": 1.4, "normal to the bc plane": 25, "along c": "over 50"}, "electron_density_of_states_mass_mₑ": 8.4, "effective_density_of_conduction_states_at_300_K_per_cm3": 6.1e+20, "conduction_bottom_at": "near k = (0.01, 0.41, −0.03)", "distance_to_the_next_conduction_band_eV": 0.0, "hole_mass_mₑ": 17, "hole_masses_by_direction_mₑ": {"along b": 7.0, "at 12° from c": 41, "at 12° from the normal to the bc plane": "over 50"}, "hole_density_of_states_mass_mₑ": 10, "effective_density_of_valence_states_at_300_K_per_cm3": 8.1e+20, "valence_top_at": "Γ", "distance_to_the_next_valence_band_eV": 0.01}, "ground_state": {"method": "r²SCAN+rVV10", "program": "dft", "energy_above_hull_meV_per_atom": 214, "magnetic_order": "none"}, "notes_on_the_results": {"notes": ["Electrons, whose edge lies at a point near k = (0.01, 0.41, −0.03): 1.42 mₑ along b, 24.9 normal to the bc plane and 80 along c, with a harmonic mean of 3.95. Their density-of-states mass, with all bands and valleys, is 8.43 mₑ. At the edge's own wavevector, the next band lies 0.08 eV higher. Among the states within 0.1 eV of the edge, that vertical distance falls to zero.", "Holes, whose edge lies at Γ: 6.98 mₑ along b, 40.6 at 12° from c and 87 at 12° from the normal to the bc plane, with a harmonic mean of 16.7. Their density-of-states mass, with all bands and valleys, is 10.1 mₑ. At the edge's own wavevector, the next band lies 0.13 eV lower. Among the states within 0.1 eV of the edge, that vertical distance falls to about 0.01 eV.", "The remaining notes are on the crystal's structure and ground state.", "In our tests on crystals of molecules, so narrow a gap in r²SCAN+rVV10 was typically 25 to 40% narrower than HSE06's, which may itself be too narrow."], "on_the_method": {"known_error": "We have no test on crystals of molecules or on bands as narrow as its electrons' and holes', whose masses depend strongly on the functional, and whose real carriers often hop as small polarons."}}, "run_times": {"this_property": ["r²SCAN+rVV10 single point with band energies, 7 runs (66 atoms, 16 k-points): from 10 s (bands at 2 k-points) to 2.7 min (bands at 320 k-points) on 16 vCPUs (Intel Xeon), summing to 9.6 min.", "BoltzTraP2, band interpolation and Boltzmann transport (66 atoms, 4 bands, 424 irreducible k-points): 11 s on 4 vCPUs (AMD EPYC).", "Together these used 2.6 vCPU-hours."]}}